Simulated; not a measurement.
{"subject": "A step of wet etching: the Ti–O bond of TiF₃–OSi(OH)₃, attacked in water by H₃O⁺ (hydrolysis), with 3 further water molecules", "context": "The cluster is a free molecule that stands for one site of a silicate of Ti, with no lattice to hold it. A metal starts with at most four neighbours here, fewer than it has in many solids, and so may react far more easily than its film. Its levels include its uptake of water, which is taken to be fast, so they aren't like for like with a nonmetal's. It can take up only the case's own few waters, which it shares with any second metal, so it may still have too few. The etchant is met in acid baths. Clusters and etchants are crossed systematically, so this needn't be a workable etch, and one step's rate isn't a film's etch rate.", "cluster_smiles": "O[Si](O)(O)[O:2][Ti:1]([F])([F])[F]", "etchant_smiles": "[OH3+:3]", "numbered_atoms": "1 is the centre, 2 leaves it, and 3 or an atom like it attacks. Protons on N, O, S and halogens are free to move, so the names are of the starting forms.", "total_charge": 1, "method": {"search": "A learned potential (OrbMol-v2), with a correction for the solvent that we fitted to DFT, searched at random for the complexes, intermediates and saddles, with protons passing directly or by way of the other molecules. It kept only paths on which the named etchant breaks the named bond, though a water may bind the centre too, and which leave the cluster's other bonds whole. So an attack by another of the molecules, on another bond or on a capping group may be faster. It also left out structures with a further bridge to a metal, which can be much lower. Most of that search ran on a quicker network that we taught to copy the potential, which then refined the lowest. A second search tried more of the waters on each metal, and other ways of sharing them and their protons, at the minima and saddles of the likelier paths, and a third did so again at those that then seemed to decide the barrier. DFT converged those that seemed clearly lower, and ωB97M-V chose among them. B3LYP-D4 binds each of a metal's ligands about 10 kJ/mol more weakly than ωB97M-V. That, and its liking for H₃O⁺, were then allowed for in choosing those forms, the paths and the side wells. All structures are closed shells, so no path by way of radicals, or of the solid's own electrons and holes, was searched.", "structures_and_vibrations": "B3LYP-D4 in PySCF, in a C-PCM continuum of water with SMD's radii (but at least 2 Å for metals), then converged the lowest candidates, followed each saddle downhill to both its ends by relaxations in short steps, and gave the vibrations, by differences of its forces. Its basis is def2-SVP on H to F, and def2-TZVP on heavier atoms without the main groups' f functions, with diffuse functions on N, chalcogens and halogens. Every structure, vibration and energy here is from DFT or beyond. ", "energies": "Final energies are single points by PySCF, in the def2-TZVPD basis with density fitting, in SMD's continuum of water at 25 °C, with SMD18's radii for Br and I and at least 2 Å for each metal. Elements past Kr have def2's scalar-relativistic core potentials, and there is no other relativity, no spin–orbit coupling and no counterpoise correction. The second continuum is C-PCM, with 1.2 times the van der Waals radii (1.32 Å for H, and at least 2.4 Å for metals) and no surface tensions. The values in a vacuum are on the same structures. There most ions with two or more negative charges don't bind their last electrons, which only the basis holds in. CCSD(T) is a composite estimate of its basis limit in a vacuum, with ωB97M-V's solvation energy added: Hartree–Fock in quadruple zeta, MP2's correlation extrapolated from triple and quadruple zeta (both by PySCF), and Psi4's DLPNO-CCSD(T) less its local MP2 in triple zeta, with its normal cut-offs, but for a tight one on pairs and looser ones on triples. The bases are jun-cc-pV(n+d)Z for H, B to F and Al to Cl, cc-pwCVnZ for the d block, and aug-cc-pwCVnZ less its highest diffuse shell for the heavier p block, with core potentials from Cu on. The d block's outer cores and the heavier p block's d shells are correlated, and other cores are frozen. On 14 small reactions of ours, the local approximation was 0.014 eV (0.6% of their mean size) from canonical CCSD(T) on average, and at most 0.04 eV (3%), and bound every complex a little too weakly.", "charges_and_bond_orders": "Charges, Wiberg's bond orders (both in intrinsic atomic orbitals) and frontier levels are ωB97M-V's in SMD. Atoms are numbered by their lines in that point's own structure, and angles are in degrees.", "free_energies": "A free energy adds to each method's energy the zero-point and thermal terms of a rigid rotor and harmonic oscillator, with Grimme's free-rotor entropy for soft modes, at 1 mol/L. Each state is the lowest arrangement that was found for it, with no symmetry number or entropy of conformers, so values are for one bond. Changes of conformer and of hydrogen bonds, the moves of protons away from an intermediate's centre or within the reactants' and products' complexes, and a metal's uptake of water are all taken to be fast.", "barriers_and_rates": "The barrier is the largest rise in free energy along the path, from the separate reactants, their complex, or any intermediate that is reached before that rise's top. B3LYP-D4, with estimated thermal terms, judges which minima off the path are so reached. But where such a minimum seemed deep enough to raise the barrier, and its way in lay within about 30 kJ/mol of that top, ωB97M-V at 25 °C settles it for all methods. Every method's barrier is along the path that is lowest by ωB97M-V, which needn't be its own lowest. Rates are Eyring's, with no tunnelling or recrossing. The continuum is that of pure water at 25 °C at every temperature, which is a rough stand-in for a hot or concentrated bath, and its own entropy is counted in the energy. Bringing molecules together costs a gas's entropy here, so a barrier from the separate reactants probably grows too fast with temperature, by roughly 15 kJ/mol in 100 K, and these rates give no reliable activation energy."}, "known_errors": "These calculations missed their check against measurements, in every method. On 31 measured rates of molecules in water, ωB97M-V's barriers are 13 kJ/mol (17%) off on average, which is over a hundredfold in rate. It orders 49 of 53 clearly different pairs of molecules' rates rightly, but its differences are about as far off as the measured ones are large. Against 19 etch rates of Si, Ge and their compounds, each taken as one site's barrier, it's 27 kJ/mol (30%) off, and orders only 16 of 21 clear pairs rightly, so it doesn't predict selectivities. Its 22 activation energies are 30 kJ/mol (51%) too low on average. No molecule tested an oxidation, fluoride's attack on Si, or any bond of Si or Ge but Si–O, and nothing tested HfO₂, ZrO₂, a low-k film or any III–V compound but AlN. For metals, ωB97M-V's barriers are 15 kJ/mol (29%) too low on average for eight exchanges on dissolved Al and Ga. Against nine etch rates of metals' oxides they are 44 (54%) too low, and order only 8 of 14 clear pairs rightly. Water's own path also runs in such a bath, so a barrier above water's doesn't mean that this etchant slows the step. In our own tests, three new searches in place of the one, with an earlier and less thorough way of following them up, moved 102 barriers by 4 kJ/mol (6%) on average, 13 of them by over 10, and by at most 26. Converging and vibrating the structures again in a triple-zeta basis on every atom moved 21 smaller cases' barriers by 1.2 kJ/mol (1.4%) on average, and by at most 4. The forces leave out the grid's response. Adding it, on a finer grid, moved 34 structures' free energies by 0.3 kJ/mol on average (0.4% of a typical barrier), and by at most 3.", "separate_reactants": {"about": "The zero of every level is the cluster alone at 1 mol/L, and the etchant together with its waters at 1 mol/L, each in the continuum. Its metal has taken up no more water there, so the other levels include any that it then binds.", "cluster": {"centre": "Ti6", "centre's_charge": 1.73, "centre's_neighbours": [{"atoms": "Ti6–O5", "group": "O(Si), which leaves", "length_ang": 1.76, "bond_order": 1.07, "charge": -0.83, "hydrogen_bonds_accepted": 0}, {"atoms": "Ti6–F7", "group": "F", "length_ang": 1.775, "bond_order": 0.85, "charge": -0.47, "hydrogen_bonds_accepted": 0, "angle_from_the_leaving_atom": 109}, {"atoms": "Ti6–F8", "group": "F", "length_ang": 1.775, "bond_order": 0.85, "charge": -0.47, "hydrogen_bonds_accepted": 0, "angle_from_the_leaving_atom": 109}, {"atoms": "Ti6–F9", "group": "F", "length_ang": 1.776, "bond_order": 0.85, "charge": -0.47, "hydrogen_bonds_accepted": 0, "angle_from_the_leaving_atom": 109}], "highest_filled_eV": -11.649, "lowest_empty_eV": -0.108}, "etchant_with_its_waters": {"molecules": "H₃O⁺ + 3 H₂O", "highest_filled_eV": -12.24, "imaginary_modes_counted_as_real_per_cm": ["30i"]}}, "mechanism": "hydrolysis, in which the metal's uptake of water isn't counted as a step of its own", "lowest_path_found": [{"point": "the reactants' complex", "molecules": "SiTiH₇O₆F₃ + H₃O⁺ + H₂O", "free_energy_at_25_C_kJ_per_mol": {"ωB97M-V": -13.6, "PBE0-D3(BJ)": -2.7, "r²SCAN-D4": -14.7, "LC-ωPBE-D3(BJ)": -1.8, "ωB97M-V in C-PCM": -15.7}, "energy_without_thermal_terms_by_ωB97M-V_kJ_per_mol": -89.8, "centre": "Ti6", "centre's_charge": 1.62, "centre's_neighbours": [{"atoms": "Ti6–O5", "group": "O(Si), which leaves", "length_ang": 1.803, "bond_order": 0.99, "charge": -0.84, "hydrogen_bonds_accepted": 0}, {"atoms": "Ti6–F7", "group": "F", "length_ang": 1.819, "bond_order": 0.76, "charge": -0.51, "hydrogen_bonds_accepted": 0, "angle_from_the_leaving_atom": 100}, {"atoms": "Ti6–F8", "group": "F", "length_ang": 1.884, "bond_order": 0.59, "charge": -0.54, "hydrogen_bonds_accepted": 1, "angle_from_the_leaving_atom": 98}, {"atoms": "Ti6–F9", "group": "F", "length_ang": 1.807, "bond_order": 0.81, "charge": -0.49, "hydrogen_bonds_accepted": 0, "angle_from_the_leaving_atom": 98}, {"atoms": "Ti6–O10", "group": "OH₂", "length_ang": 2.218, "bond_order": 0.27, "charge": -0.71, "hydrogen_bonds_accepted": 0, "angle_from_the_leaving_atom": 174}, {"atoms": "Ti6–O12", "group": "OH₂", "length_ang": 2.154, "bond_order": 0.32, "charge": -0.71, "hydrogen_bonds_accepted": 0, "angle_from_the_leaving_atom": 91}], "imaginary_modes_counted_as_real_per_cm": ["22i"]}, {"point": "saddle 1", "what": "Between the two ends of its descents, Ti6–O5 breaks.", "unstable_mode_per_cm": "65i", "that_mode_mostly_changes": ["O5–Ti6"], "free_energy_at_25_C_kJ_per_mol": {"ωB97M-V": 41.3, "PBE0-D3(BJ)": 45.4, "r²SCAN-D4": 35.2, "LC-ωPBE-D3(BJ)": 48.3, "ωB97M-V in C-PCM": 37.2}, "energy_without_thermal_terms_by_ωB97M-V_kJ_per_mol": -36.2, "centre": "Ti6", "centre's_charge": 1.68, "centre's_neighbours": [{"atoms": "Ti6–O5", "group": "OH(Si), which leaves", "length_ang": 3.015, "bond_order": 0.05, "charge": -0.89, "hydrogen_bonds_accepted": 0}, {"atoms": "Ti6–F7", "group": "F", "length_ang": 1.808, "bond_order": 0.78, "charge": -0.51, "hydrogen_bonds_accepted": 0, "angle_from_the_leaving_atom": 69}, {"atoms": "Ti6–F8", "group": "F", "length_ang": 1.804, "bond_order": 0.81, "charge": -0.49, "hydrogen_bonds_accepted": 0, "angle_from_the_leaving_atom": 91}, {"atoms": "Ti6–F9", "group": "F", "length_ang": 1.777, "bond_order": 0.87, "charge": -0.46, "hydrogen_bonds_accepted": 0, "angle_from_the_leaving_atom": 170}, {"atoms": "Ti6–O10", "group": "OH", "length_ang": 1.878, "bond_order": 0.77, "charge": -0.76, "hydrogen_bonds_accepted": 1, "angle_from_the_leaving_atom": 72}, {"atoms": "Ti6–O13", "group": "OH₂", "length_ang": 2.076, "bond_order": 0.39, "charge": -0.7, "hydrogen_bonds_accepted": 0, "angle_from_the_leaving_atom": 79}]}, {"point": "the products' complex", "molecules": "TiH₆O₃F₃⁺ + SiH₄O₄ + H₂O", "free_energy_at_25_C_kJ_per_mol": {"ωB97M-V": -10.5, "PBE0-D3(BJ)": 2.0, "r²SCAN-D4": -9.9, "LC-ωPBE-D3(BJ)": -0.9, "ωB97M-V in C-PCM": -15.6}, "energy_without_thermal_terms_by_ωB97M-V_kJ_per_mol": -85.4, "centre": "Ti6", "centre's_charge": 1.67, "centre's_neighbours": [{"atoms": "Ti6–O5", "group": "OH(Si), which leaves", "length_ang": 4.195, "bond_order": 0, "charge": -0.87, "hydrogen_bonds_accepted": 1}, {"atoms": "Ti6–F7", "group": "F", "length_ang": 1.795, "bond_order": 0.84, "charge": -0.47, "hydrogen_bonds_accepted": 0}, {"atoms": "Ti6–F8", "group": "F", "length_ang": 1.794, "bond_order": 0.84, "charge": -0.47, "hydrogen_bonds_accepted": 0}, {"atoms": "Ti6–F9", "group": "F", "length_ang": 1.792, "bond_order": 0.85, "charge": -0.47, "hydrogen_bonds_accepted": 0}, {"atoms": "Ti6–O10", "group": "OH₂", "length_ang": 2.071, "bond_order": 0.39, "charge": -0.7, "hydrogen_bonds_accepted": 0}, {"atoms": "Ti6–O12", "group": "OH₂", "length_ang": 2.083, "bond_order": 0.39, "charge": -0.69, "hydrogen_bonds_accepted": 0}, {"atoms": "Ti6–O13", "group": "OH₂", "length_ang": 2.082, "bond_order": 0.39, "charge": -0.69, "hydrogen_bonds_accepted": 0}]}], "barrier": {"at_25_C_kJ_per_mol": {"ωB97M-V": 54.9, "PBE0-D3(BJ)": 48.1, "r²SCAN-D4": 49.9, "LC-ωPBE-D3(BJ)": 50.1, "ωB97M-V in C-PCM": 52.9}, "range_over_the_methods_kJ_per_mol": 6.8, "that_range_as_percent_of_ωB97M-V's_barrier": 12, "by_ωB97M-V_it_runs": "from the reactants' complex to saddle 1", "its_parts_by_ωB97M-V_kJ_per_mol": {"energy_in_a_vacuum": 68.3, "the_continuum": -14.7, "zero_point_energy": -2.8, "thermal_enthalpy": -3.9, "minus_T_times_entropy": 8.0}, "the_same_rise_by_the_structures'_B3LYP-D4_kJ_per_mol": 45.2}, "rates": [{"celsius": 25, "barrier_by_ωB97M-V_kJ_per_mol": 54.9, "log10_of_the_rate_per_second_with_1_mol_per_L_of_etchant": {"ωB97M-V": 3.2, "PBE0-D3(BJ)": 4.4, "r²SCAN-D4": 4.0, "LC-ωPBE-D3(BJ)": 4.0, "ωB97M-V in C-PCM": 3.5}}, {"celsius": 80, "barrier_by_ωB97M-V_kJ_per_mol": 56.3, "log10_of_the_rate_per_second_with_1_mol_per_L_of_etchant": {"ωB97M-V": 4.5, "PBE0-D3(BJ)": 4.3, "r²SCAN-D4": 5.3, "LC-ωPBE-D3(BJ)": 3.9, "ωB97M-V in C-PCM": 4.8}}, {"celsius": 160, "barrier_by_ωB97M-V_kJ_per_mol": 71.7, "log10_of_the_rate_per_second_with_1_mol_per_L_of_etchant": {"ωB97M-V": 4.3, "PBE0-D3(BJ)": 3.8, "r²SCAN-D4": 5.0, "LC-ωPBE-D3(BJ)": 3.5, "ωB97M-V in C-PCM": 4.8}}], "net_reaction": {"about": "That bond's reaction with the neutral reagent, between separate molecules in the continuum with no explicit water, each at 1 mol/L but for water, which is pure. Against eight measured equilibria, ωB97M-V's net reactions are 28 kJ/mol (109%) too favourable for the four in which HF replaces a borate's OH, and 6 (47%) off on average for the rest.", "smiles": "O + O[Si](O)(O)[O][Ti]([F])([F])[F] >> O[Si](O)(O)O + [OH][Ti]([F])([F])[F]", "free_energy_at_25_C_kJ_per_mol": {"ωB97M-V": -0.8, "PBE0-D3(BJ)": 1.4, "r²SCAN-D4": -0.6, "LC-ωPBE-D3(BJ)": 1.3, "CCSD(T)": 0.3, "ωB97M-V in C-PCM": 0.6}, "energy_without_thermal_terms_by_ωB97M-V_kJ_per_mol": 22.0}, "starts_in_the_search": 11960, "series": ["MF₃–OSi(OH)₃, in which what changes is the element M", "TiF₃–OSi(OH)₃ with each etchant"], "structures_ang": {"the separate cluster": ["O -1.096 0.666 -1.895", "Si -1.030 0.246 -0.325", "O -1.515 1.604 0.430", "O -1.903 -1.079 0.053", "O 0.498 -0.165 0.115", "Ti 2.173 -0.398 0.604", "F 3.035 -1.294 -0.663", "F 2.939 1.186 0.841", "F 2.221 -1.313 2.125", "H -0.870 0.013 -2.575", "H -1.592 1.612 1.396", "H -2.860 -1.077 -0.107"], "the reactants' complex": ["O -0.146 1.854 -1.839", "Si -1.071 1.955 -0.475", "O -2.496 1.250 -0.819", "O -1.370 3.490 -0.024", "O -0.211 1.153 0.642", "Ti 0.732 0.002 1.660", "F -0.397 -0.189 3.074", "F 1.974 -0.535 0.350", "F 1.844 1.196 2.435", "O 1.814 -1.592 2.759", "O 1.243 -0.327 -2.113", "O -0.384 -1.675 0.895", "O -0.705 -1.974 -1.808", "H -0.422 2.306 -2.653", "H -3.236 1.320 -0.196", "H -0.649 4.042 0.317", "H 1.760 -1.564 3.729", "H 0.761 0.567 -2.098", "H 2.753 -1.716 2.544", "H 0.496 -1.027 -2.109", "H 1.668 -0.413 -1.209", "H -0.516 -1.797 -0.079", "H -1.247 -1.827 1.313", "H -1.552 -1.621 -2.131", "H -0.640 -2.877 -2.163"], "saddle 1": ["O 0.853 -1.901 1.165", "Si 1.566 -0.468 1.541", "O 2.636 -0.799 2.717", "O 2.217 0.167 0.177", "O 0.458 0.671 1.904", "Ti -1.080 2.213 -0.182", "F 0.464 3.056 0.236", "F -2.003 3.072 1.108", "F -1.821 2.965 -1.612", "O -1.995 0.610 0.167", "O -1.323 -1.749 -0.346", "O -0.618 -1.116 -2.780", "O 0.179 1.063 -1.366", "H 0.911 -2.660 1.767", "H 3.115 -0.083 3.162", "H 2.960 -0.278 -0.258", "H -0.208 0.491 2.584", "H -2.757 0.657 0.768", "H -1.638 -0.778 -0.102", "H -1.038 -1.678 -1.311", "H -0.500 -1.918 0.202", "H 0.098 -1.576 -3.250", "H -1.345 -1.033 -3.419", "H 1.022 0.758 -0.946", "H -0.154 0.315 -1.927"], "the products' complex": ["O -2.263 -3.229 -0.129", "Si -1.332 -1.912 -0.336", "O -1.129 -1.669 -1.925", "O -2.022 -0.652 0.460", "O 0.103 -2.001 0.472", "Ti 1.028 1.999 1.335", "F 1.596 1.910 3.035", "F 2.575 2.557 0.619", "F 0.196 3.584 1.430", "O 0.058 1.822 -0.486", "O 0.787 0.192 -2.428", "O 1.713 0.094 0.842", "O -0.622 0.941 2.038", "H -2.225 -3.954 -0.772", "H -0.439 -1.015 -2.203", "H -2.870 -0.288 0.162", "H 1.103 -0.688 0.726", "H -0.444 2.561 -0.864", "H 0.353 1.217 -1.230", "H 1.686 -0.158 -2.309", "H 0.787 0.609 -3.306", "H 0.665 -2.782 0.348", "H 2.428 0.007 0.190", "H -1.174 0.364 1.436", "H -0.559 0.493 2.897"]}, "run_times": ["search by a learned potential (OrbMol-v2) plus a model of solvation (25 atoms): 868 s on 32 vCPUs (AMD EPYC).", "convergence of saddles, with the descents to their ends, by B3LYP-D4 in C-PCM water, in PySCF (25 atoms): 805 s on 8 vCPUs (AMD EPYC).", "relaxation of the lowest candidates by B3LYP-D4 in C-PCM water, in PySCF, 5 runs (12 to 25 atoms): 88 to 824 s each on 8 vCPUs (AMD EPYC, Intel Xeon).", "search by a learned potential (OrbMol-v2) plus a model of solvation, 5 runs (12 to 25 atoms): 88 to 819 s each on 16 vCPUs (AMD EPYC, Intel Xeon).", "vibrations by B3LYP-D4 in C-PCM water, in PySCF, 6 runs (12 to 25 atoms): 211 to 1,411 s each on 16 vCPUs (AMD EPYC, Intel Xeon).", "def2-TZVPD single points in PySCF, in four functionals in SMD water, and in ωB97M-V also in C-PCM and a vacuum, 5 runs (25 atoms): 671 to 763 s each on 8 vCPUs (AMD EPYC, Intel Xeon).", "relaxation of the lowest candidates by B3LYP-D4 in C-PCM water, in PySCF, 4 runs (3 to 13 atoms): 17 to 107 s each on 4 vCPUs (AMD EPYC).", "vibrations by B3LYP-D4 in C-PCM water, in PySCF, 4 runs (3 to 13 atoms): 7 to 149 s each on 4 vCPUs (AMD EPYC, Intel Xeon).", "search by a learned potential (OrbMol-v2) plus a model of solvation, 3 runs (3 to 9 atoms): 10 to 208 s each on 4 vCPUs (AMD EPYC).", "def2-TZVPD single points in PySCF, in four functionals in SMD water, and in ωB97M-V also in C-PCM and a vacuum, 5 runs (3 to 13 atoms): 18 to 465 s each on 4 vCPUs (AMD EPYC, Intel Xeon)."]}